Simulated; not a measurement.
{"formula": "KZrSnF7", "space_group": "Pmna", "property": "relaxed structure and formation energy", "method": {"name": "r²SCAN", "program": "dft", "known_error": "On oxides and halides in our tests, it missed measured formation enthalpies by 0.07 eV per atom and volumes by 1% on average. Its competing phases and elements may have used any of our builds. Put on one zero, their energies agreed within 0.13 meV per atom in nine of ten, but about one magnetic run in fifty ended in another state."}, "notes": ["A learned potential took the relaxation's first steps, and DFT finished it. No distortion of lower symmetry was looked for, except any that an order of spins or orbitals brings, so the crystal may be unstable against one.", "The values with spin–orbit coupling rest on a further run, with no atom moved. All the others leave it out.", "The hull is built from a list of measured and predicted phases of these elements, in the same method. Most of those were relaxed by a learned potential and then loosely by DFT, which in a few left the potential's cell as it was.", "In our tests the cohesive energies of 22 transition metals missed by 0.4 eV per atom on average, and a compound carries its elements' errors in proportion.", "A label such as F1 counts that element's sites, in the structure's order.", "Our list of phases has no other structure of this formula, so none was compared.", "The gap of a halide in r²SCAN is typically 25 to 35% too narrow, by our tests."], "caution": "Some of these results are doubtful; see the notes after them.", "structure": {"cell": {"a": 8.356, "b": 5.949, "c": 12.428}, "sites": [["K", "4g", 0.25, 0.2875, 0.25], ["Zr", "4h", 0, 0.2493, 0.5851], ["Sn", "4h", 0, 0.2601, 0.9078], ["F", "4e", 0.3559, 0, 0], ["F", "4h", 0, -0.0019, 0.6933], ["F", "4h", 0, 0.3729, 0.4275], ["F", "4h", 0, 0.3828, 0.0836], ["F", "4h", 0, 0.403, 0.7413], ["F", "8i", 0.2343, 0.346, 0.6087]], "relaxed_in": "r²SCAN", "before_relaxation": {"source": "a measured one from the Crystallography Open Database", "space_group": "Pmna", "cell": {"a": 8.375, "b": 5.939, "c": 12.468}, "sites": [["K", "4g", 0.25, 0.2829, 0.25], ["Zr", "4h", 0, 0.2498, 0.5853], ["Sn", "4h", 0, 0.2629, 0.9056], ["F", "4e", 0.3563, 0, 0], ["F", "4h", 0, 0.0007, 0.6935], ["F", "4h", 0, 0.3728, 0.4289], ["F", "4h", 0, 0.3839, 0.0838], ["F", "4h", 0, 0.405, 0.741], ["F", "8i", 0.2331, 0.3408, 0.6099]]}}, "values": {"formation_energy_eV_per_atom": -3.417, "energy_above_hull_meV_per_atom": 0, "cohesive_energy_eV_per_atom": 5.01, "band_gap_eV": 4.35, "gap_is_direct": false, "least_direct_gap_eV": 4.5, "density_g_per_cm3": 4.11, "volume_Å3_per_atom": 15.45, "magnetic_order": "none", "formation_energy_with_spin_orbit_eV_per_atom": -3.414, "band_gap_with_spin_orbit_eV": 4.34, "least_direct_gap_with_spin_orbit_eV": 4.49, "dimensions_of_bonding": 3, "is_polar": false, "nearest_neighbours_Å": {"Zr–F": 2.01, "Sn–F": 2.13, "K–F": 2.78}, "neighbours": {"K": "10 F at 2.78 to 3.08 Å [2 more F at 3.66 Å]", "Zr": "8 F at 2.01 to 2.25 Å [ZrF₈ triangular dodecahedron]", "Sn": "5 F at 2.13 to 2.30 Å", "F1": "2 Zr at 2.18 Å (113° apart)", "F2": "1 Zr at 2.01 Å and 2 K at 2.78 Å", "F3": "2 Zr at 2.09 and 2.25 Å (115° apart) and 2 K at 3.08 Å", "F4": "2 Sn at 2.13 and 2.30 Å (111° apart) and 2 K at 2.99 Å", "F5": "1 Zr at 2.15 Å, 1 Sn at 2.24 Å (Zr–F–Sn 132°) and 2 K at 2.79 Å", "F6": "1 Zr at 2.06 Å, 1 Sn at 2.29 Å (Zr–F–Sn 148°) and 1 K at 2.80 Å"}, "shortest_distances_of_other_pairs_Å": {"Zr–Zr": 3.64, "Sn–Sn": 3.66, "K–Sn": 3.93}, "lowest_mixture_of_other_formulas": [{"formula": "KZrF5", "space_group": "P-1", "share_of_atoms": 0.7, "formation_energy_eV_per_atom": -3.844, "structure_is_from": "the Materials Project"}, {"formula": "SnF2", "space_group": "Pbcn", "share_of_atoms": 0.3, "formation_energy_eV_per_atom": -2.406, "structure_is_from": "our own calculations"}], "energy_above_that_mixture_meV_per_atom": -5}, "measured": ["Measured at an unlisted temperature: a = 8.375 Å, b = 5.939 Å and c = 12.468 Å (Zhurnal Neorganicheskoi Khimii 49, 1322, 2004; COD 1539366). The relaxed volume is 0.4% smaller. In the measured cell, the relaxed fractional coordinates put every atom within 0.04 Å of its measured place.", "Measured: volume 15.50 Å³/atom (diffraction)."], "notes_on_the_results": {"notes": ["In a separate calculation of its elastic constants at 0 K, a strain lowered the structure's energy, so it came out mechanically unstable. These values are for it undistorted.", "Through its 8 F, Zr shares edges with 2 Zr, and corners with 3 Sn. Through its 5 F, Sn shares an edge with 1 Sn, and corners with 3 Zr. That count leaves out K.", "The formation energy is relative to bcc K, ω-Zr (lower in r²SCAN than its usual form), grey Sn and F₂ molecules.", "The SnF₂ in the mixture lies 4 meV per atom below a measured form, which is in space group C2/c (COD 1523455).", "The relaxed crystal is itself among the listed phases, one from the Materials Project, and the Materials Project or the COD lists a sample in its space group.", "No moments survive from a start with parallel spins.", "The band gap is indirect, from Γ to a point near k = (0.33, 0.5, 0). The least direct gap lies at a point near k = (0.02, 0.15, 0.02). Here k is in the reciprocal axes of the conventional cell."]}, "run_times": {"relaxation_and_ground_state": ["The learned potential PET-MAD, first guess at the structure, which DFT may not use (40 atoms): 15 s on 4 vCPUs (AMD EPYC).", "r²SCAN single point, 2 runs (40 atoms): 30 s (105 k-points) and 64 s (16 k-points, spin-polarised) on 4 vCPUs.", "r²SCAN relaxation (40 atoms, 16 k-points, 6 steps): 44 s on 4 vCPUs (Intel Xeon 6975P-C).", "r²SCAN single point with band energies, 3 runs (40 atoms, 16 k-points): from 44 s (bands at 43 k-points) to 2.6 min (bands at 17 k-points) on 4 vCPUs, summing to 4.2 min.", "r²SCAN single point (40 atoms, 12 k-points): 25 s on 4 vCPUs (Intel Xeon Platinum 8488C).", "r²SCAN+SOC single point with band energies (40 atoms, 12 k-points, bands at 15 k-points): 22 s on 16 vCPUs (AMD EPYC).", "Together these used 34 vCPU-minutes."]}}